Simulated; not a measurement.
{"formula": "NaBS2", "space_group": "R-3c", "property": "point defect", "of": {"defect": "S vacancy", "site": ["S", "18e", 0.2354, 0, 0.25]}, "method": {"name": "DD-RSH-CAM supercell at one k-point, with the atoms held where r²SCAN left them after a search in PBEsol, and corrected for its size", "program": "VASP 6.6.1, with our DFT code for the band gap and the permittivities, and pydefect 0.10.1 for the correction", "known_error": "Seven anion vacancies' levels were 0.2 eV from measured ones on average."}, "notes": ["The remaining notes are on the crystal's structure and ground state.", "The gap in r²SCAN is typically 20 to 30% too narrow, by our tests."], "caution": "Some of these results are doubtful; see the notes after them.", "structure": {"cell": {"a": 15.09, "c": 7.475}, "sites": [["Na", "18e", 0.4624, 0, 0.25], ["B", "18e", 0.1182, 0, 0.25], ["S", "18e", 0.2354, 0, 0.25], ["S", "18e", 0.8764, 0, 0.25]], "relaxed_in": "r²SCAN", "starting_structure": "a measured one from the Crystallography Open Database"}, "values": {"host_band_gap_eV": 4.64, "stable_charges": [2, 1, 0, -1], "further_charges_may_be_stable": true, "transition_levels": [{"charges": "+2/+1", "above_valence_band_eV": 0.83, "below_conduction_band_eV": 3.81}, {"charges": "+1/0", "above_valence_band_eV": 2.47, "below_conduction_band_eV": 2.17}, {"charges": "0/-1", "above_valence_band_eV": 3.94, "below_conduction_band_eV": 0.71}]}, "ground_state": {"method": "r²SCAN", "program": "our DFT code", "energy_above_hull_meV_per_atom": 3, "magnetic_order": "none"}, "notes_on_the_results": {"notes": ["Charges from +2 to −2 were calculated, in a supercell of 48 atoms whose images lie 10.0 Å apart. There, at one mean-value k-point, away from Γ, VASP relaxed ten defect structures with PBEsol, and then, with r²SCAN, the best at each charge that the defect held. A relaxation stops, often at its first step in the second functional, once it is predicted to gain under 4 meV more in the first or 8 meV in the second, and that gain is counted. One that runs out of steps may have up to 50 meV left. The size correction (after Kumagai and Oba) uses a static permittivity of 7.4 to 9.5 by axis. Of two sites it is on the one that is lowest at a charge of +2, by 0.68 eV in PBEsol. Its other charges were started only there, and on another site its levels may differ.", "VASP then ran DD-RSH-CAM on five of the defect's structures and on the perfect cell, with the atoms held. Those are the states that were stable in r²SCAN or might become so, and the hybrid hasn't tested any other charge. The valence-band top is the perfect cell's highest level, moved by r²SCAN's step from its k-point to the true top, and the gap of 4.6 eV is DD-RSH-CAM's by our DFT code. DD-RSH-CAM's share of exact exchange falls from 100% at short range to 26% at long range, which is the inverse of the crystal's electronic permittivity, and is half way between at 0.4 Å.", "As the Fermi level rises through the gap, the defect's charge seems to go from +2 to +1, then 0, then −1. (+2/+1) lies 0.83 eV above the valence-band top and 3.81 eV below the conduction-band bottom. (+1/0) lies 2.47 eV above the valence-band top and 2.17 eV below the conduction-band bottom. (0/−1) lies 3.94 eV above the valence-band top and 0.71 eV below the conduction-band bottom.", "Counting from the valence-band top, the study from r²SCAN's energies, in HSE06's gap of 3.5 eV, has (+2/+1) at 0.29 eV; (+1/0) at 1.86 eV; (0/−1) at 3.33 eV. That puts (+2/+1) 3.21 eV, (+1/0) 1.64 eV and (0/−1) 0.17 eV below HSE06's conduction-band bottom.", "At a charge of +2, its nearest B (at first 1.77 Å away) moves about 0.55 Å outwards. At a charge of +1, with one unpaired electron and 79% of the atoms' spin on one B, its nearest B (at first 1.77 Å away) moves about 0.1 Å outwards. At a charge of 0, its nearest B (at first 1.77 Å away) moves about 0.2 Å inwards. At a charge of −1, with one unpaired electron and 46% of the atoms' spin on one B, its nearest B (at first 1.77 Å away) moves about 0.5 Å inwards.", "The study in r²SCAN has these doubts, which the hybrid hasn't tested. A separate search, for the crystal's doping limits, found this defect lower, with a formation energy at the valence-band top of 4.01 eV at a charge of −1 and 7.76 eV at −2, though perhaps on another site. So a stable charge or a level may be missing or wrong here."]}, "run_times": {"this_property": ["Our DFT code, r²SCAN DFPT permittivity and Born charges with their ground state (24 atoms, 32 k-points, further k-points of its own for the field's response): 36 s on 16 vCPUs (AMD EPYC).", "Our DFT code, RPA@r²SCAN dielectric matrix at one q-point with its ground state (24 atoms, 2 k-points, 2,050 empty bands, 150 eV screening cutoff): 2.4 min on 16 vCPUs (Intel Xeon).", "Our DFT code, DD-RSH-CAM single point (24 atoms, 3×3×3 k-mesh): 2.1 min on 16 vCPUs (Intel Xeon).", "Our DFT code, DD-RSH-CAM's screened stand-in single point with band energies (24 atoms, 3×3×3 k-mesh, bands at 2 k-points): 94 s on 16 vCPUs (Intel Xeon).", "Our DFT code, r²SCAN single point (24 atoms, 3×3×3 k-mesh): 10 s on 4 vCPUs (Intel Xeon).", "Our DFT code, HSE06 single point with band energies (24 atoms, 3×3×3 k-mesh, bands at 2 k-points): 94 s on 16 vCPUs (Intel Xeon).", "Our DFT code, r²SCAN single point with band energies (24 atoms, 54 k-points, bands at 4 k-points): 15 s on 4 vCPUs (Intel Xeon).", "Our DFT code, r²SCAN DFPT Γ-point phonons, permittivity and Born charges with their ground state (24 atoms, 32 k-points, further k-points of its own for the field's response): 1.8 min on 16 vCPUs (Intel Xeon).", "pydefect, finite-size charge corrections, 17 runs: 2 to 3 s each on 4 vCPUs (AMD EPYC), summing to 39 s.", "Its runs, timed or not, include those on the perfect crystal, and the semilocal search for the defect's structures."]}}